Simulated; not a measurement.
{"formula": "Y3AgGa2", "space_group": "P-3m1", "property": "relaxed structure and formation energy", "method": {"name": "r²SCAN", "program": "dft", "known_error": "On alloys and other crystals with few anions or none in our tests, it missed measured formation enthalpies by 0.05 eV per atom and volumes by 1.5% on average. Its competing phases and elements may have used any of our builds. Put on one zero, their energies agreed within 0.13 meV per atom in nine of ten, but about one magnetic run in fifty ended in another state."}, "notes": ["A learned potential took the relaxation's first steps, and DFT finished it. No distortion of lower symmetry was looked for, except any that an order of spins or orbitals brings, so the crystal may be unstable against one.", "The hull is built from a list of measured and predicted phases of these elements, in the same method. Most of those were relaxed by a learned potential and then loosely by DFT, which in a few left the potential's cell as it was.", "In our tests the cohesive energies of 22 transition metals missed by 0.4 eV per atom on average, and a compound carries its elements' errors in proportion.", "The states at the Fermi level are averaged over about 0.1 eV.", "A label such as Y1 counts that element's sites, in the structure's order.", "The formation energy is relative to hcp Y (ferromagnetic in r²SCAN, unlike the real metal; the moments lower that metal by about 40 meV per Y atom), fcc Ag and α-Ga.", "Our list of phases has no other structure of this formula, so none was compared."], "structure": {"cell": {"a": 5.08, "c": 12.474}, "sites": [["Y", "2c", 0, 0, 0.2464], ["Y", "2d", "1/3", "2/3", 0.0797], ["Y", "2d", "1/3", "2/3", 0.5823], ["Ag", "2d", "1/3", "2/3", 0.3253], ["Ga", "1a", 0, 0, 0], ["Ga", "1b", 0, 0, 0.5], ["Ga", "2d", "1/3", "2/3", 0.8257]], "relaxed_in": "r²SCAN", "before_relaxation": {"source": "a calculated one from the Alexandria database", "space_group": "P-3m1", "cell": {"a": 5.103, "c": 12.536}, "sites": [["Y", "2c", 0, 0, 0.2455], ["Y", "2d", "1/3", "2/3", 0.0799], ["Y", "2d", "1/3", "2/3", 0.5832], ["Ag", "2d", "1/3", "2/3", 0.3273], ["Ga", "1a", 0, 0, 0], ["Ga", "1b", 0, 0, 0.5], ["Ga", "2d", "1/3", "2/3", 0.8277]]}}, "values": {"formation_energy_eV_per_atom": -0.559, "energy_above_hull_meV_per_atom": 58, "cohesive_energy_eV_per_atom": 4.04, "band_gap_eV": 0.0, "states_at_fermi_level_per_eV_per_atom": 0.54, "unenhanced_sommerfeld_coefficient_mJ_per_K2_per_mol_of_atoms": 1.28, "density_g_per_cm3": 6.12, "volume_Å3_per_atom": 23.23, "magnetic_order": "none", "dimensions_of_bonding": 3, "is_polar": false, "nearest_neighbours_Å": {"Y–Ga": 3.04, "Y–Ag": 3.06}, "neighbours": {"Y1": "5 Ga (4 at 3.07 and 1 at 3.16 Å), 3 Ag at 3.09 Å and 6 Y (3 at 3.60 and 3 at 3.63 Å)", "Y2": "1 Ag at 3.06 Å, 7 Ga (3 at 3.10, 3 at 3.16 and 1 at 3.17 Å) and 6 Y (3 at 3.54 and 3 at 3.60 Å)", "Y3": "4 Ga (1 at 3.04 and 3 at 3.11 Å), 4 Ag (3 at 3.15 and 1 at 3.21 Å) and 6 Y (3 at 3.58 and 3 at 3.63 Å)", "Ag": "8 Y at 3.06 to 3.21 Å and 3 Ga at 3.49 Å", "Ga1": "8 Y (2 at 3.07 and 6 at 3.10 Å) [cube]", "Ga2": "8 Y (6 at 3.11 and 2 at 3.16 Å) [cube]", "Ga3": "8 Y at 3.04 to 3.17 Å and 3 Ag at 3.49 Å"}, "shortest_distances_of_other_pairs_Å": {"Ga–Ga": 3.65}, "lowest_mixture_of_other_formulas": [{"formula": "YGa", "space_group": "Cmcm", "share_of_atoms": 0.667, "formation_energy_eV_per_atom": -0.764, "structure_is_from": "the Materials Project"}, {"formula": "YAg", "space_group": "Pm-3m", "share_of_atoms": 0.333, "formation_energy_eV_per_atom": -0.323, "structure_is_from": "the Materials Project"}], "energy_above_that_mixture_meV_per_atom": 58}, "notes_on_the_results": {"notes": ["No lower state came from starting with parallel or opposed spins."]}, "run_times": {"relaxation_and_ground_state": ["The learned potential PET-MAD, first guess at the structure, which DFT may not use (12 atoms): 10 s on 4 vCPUs (Intel Xeon).", "r²SCAN single point, 12 runs (12 atoms): from 8 s (144 k-points, light settings) to 24 s (144 k-points, spin-polarised, light settings) on 4 vCPUs (AMD EPYC), summing to 3.5 min.", "r²SCAN relaxation (12 atoms, 144 k-points, 6 steps): 11 s on 16 vCPUs (AMD EPYC).", "r²SCAN single point with band energies (12 atoms, 243 k-points, bands at 110 k-points): 12 s on 16 vCPUs (AMD EPYC).", "Together these used 21 vCPU-minutes."]}}